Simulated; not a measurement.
{"formula": "KMgCl3", "space_group": "Pnma", "property": "elastic stiffness", "method": {"name": "r²SCAN, from the stresses under strains of about 1% with the atoms relaxed, at 0 K", "program": "dft", "known_error": "In our tests of r²SCAN on semiconductors and insulators without moments, the bulk modulus was typically 6% from the measured one (167 crystals), and the shear modulus 4%, mostly too high (57)."}, "notes": ["The constants are the independent ones, in Voigt's notation, with x along a and y in the plane of a and b.", "The first three moduli are a polycrystal's, as Hill's means of Reuss's and Voigt's bounds, and they give the sound speeds and the Debye temperature. The hydrostatic bulk modulus is a single crystal's, in the limit of zero pressure. The minimum conductivity is Cahill's estimate of what vibrations alone would carry in the same solid fully disordered, at high temperature, and isn't the crystal's.", "An elastically stable crystal can still have unstable vibrations.", "The remaining notes are on the crystal's structure and ground state.", "The gap of a halide in r²SCAN is typically 25 to 35% too narrow, by our tests."], "structure": {"cell": {"a": 7.016, "b": 9.9, "c": 6.936}, "sites": [["K", "4c", 0.0436, 0.25, 0.4894], ["Mg", "4a", 0, 0, 0], ["Cl", "4c", 0.4944, 0.25, 0.5588], ["Cl", "8d", 0.2114, 0.5299, 0.7109]], "relaxed_in": "r²SCAN", "starting_structure": "a calculated one from the Materials Project"}, "values": {"bulk_modulus_GPa": 35.2, "shear_modulus_GPa": 17.6, "young_modulus_GPa": 45.3, "poisson_ratio": 0.29, "elastically_stable": true, "elastic_constants_GPa": {"C11": 57.7, "C12": 25.0, "C13": 23.8, "C22": 57.2, "C23": 26.4, "C33": 51.8, "C44": 20.1, "C55": 16.7, "C66": 22.0}, "density_g_per_cm3": 2.34, "hydrostatic_bulk_modulus_GPa": 35.1, "bulk_modulus_bounds_GPa": [35.1, 35.2], "shear_modulus_bounds_GPa": [17.4, 17.9], "universal_anisotropy_index": 0.13, "bulk_over_shear_modulus": 2.0, "young_moduli_along_x_y_z_GPa": [43.0, 40.2, 36.4], "linear_compressibilities_along_x_y_z_per_TPa": [9.22, 8.5, 10.7], "longitudinal_sound_speed_km_per_s": 5.01, "transverse_sound_speed_km_per_s": 2.74, "mean_sound_speed_km_per_s": 3.06, "debye_temperature_K": 315, "minimum_lattice_thermal_conductivity_W_per_m_K": 0.7}, "measured": ["Measured: density 2.34 g/cm³ (orthorhombic perovskite, single crystal, direct density measurement)."], "ground_state": {"method": "r²SCAN", "program": "dft", "energy_above_hull_meV_per_atom": 9, "magnetic_order": "none"}, "notes_on_the_results": {"notes": ["The remaining notes are on the crystal's structure and ground state.", "The crystal lies 9 meV per atom above another structure of this formula, one from Alexandria in space group Pnma too but with its atoms arranged differently."]}, "run_times": {"this_property": ["r²SCAN relaxation in a fixed cell for the elastic constants, 7 runs (20 atoms, 36 k-points): from 21 s to 60 s (both of those: 3 steps) on 4 vCPUs, summing to 3.8 min."]}}